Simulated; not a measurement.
{"formula": "Sr3ZnPtO6", "space_group": "R-3c", "property": "point defect", "of": {"defect": "Zn vacancy"}, "method": {"name": "HSE06 supercell at one k-point, with the atoms held where r²SCAN left them after a search in PBEsol, and corrected for its size", "program": "VASP 6.6.1, with our DFT code for the band gap and the permittivities, and pydefect 0.10.1 for the correction"}, "notes": ["Charges from +2 to −2 were calculated, in a supercell of 66 atoms whose images lie 9.6 Å apart. There, at one mean-value k-point, away from Γ, VASP relaxed 30 defect structures with PBEsol, and then, with r²SCAN, the best at each charge that the defect held. A relaxation stops, often at its first step in the second functional, once it is predicted to gain under 4 meV more in the first or 8 meV in the second, and that gain is counted. One that runs out of steps may have up to 50 meV left. The size correction (after Kumagai and Oba) uses a static permittivity of 12.9 to 13.5 by axis.", "At a charge of 0 or above, the vacancy's holes can bond the anions around it in many ways. So further starting structures brought those anions together, or moved one towards the empty site. The most promising new structures, if any, were also relaxed in r²SCAN, and count where it finds them clearly lower. A still lower one isn't ruled out. This method has missed carriers that trap themselves on low-spin Co in its oxides, so it may miss one on Pt here, and a level near a band edge may in truth be deeper.", "Each charge's spin was chosen at a k-point that splits degenerate levels, and in PBEsol unless another came close there, so a higher one may be the true one.", "In such a compound of Pt, HSE06's gap may be too wide as well as too narrow, and the levels' depths err with it.", "The remaining notes are on the crystal's structure and ground state.", "In our tests on compounds of Rh, Ir, Pd, Pt or Au with oxygen or a halogen, the gap in r²SCAN was typically 30 to 50% narrower than HSE06's, which may itself be too wide."], "caution": "Some of these results are doubtful; see the notes after them.", "structure": {"cell": {"a": 9.602, "c": 11.245}, "sites": [["Sr", "18e", 0.3644, 0, 0.25], ["Zn", "6a", 0, 0, 0.25], ["Pt", "6b", 0, 0, 0], ["O", "36f", 0.0202, 0.1727, 0.3861]], "relaxed_in": "r²SCAN", "starting_structure": "a measured one from the Crystallography Open Database"}, "values": {"host_band_gap_eV": 4.39, "stable_charges": [0, -1, -2], "further_charges_may_be_stable": true, "transition_levels": [{"charges": "0/-1", "above_valence_band_eV": 0.57, "below_conduction_band_eV": 3.83}, {"charges": "-1/-2", "above_valence_band_eV": 1.04, "below_conduction_band_eV": 3.35}]}, "ground_state": {"method": "r²SCAN", "program": "our DFT code", "energy_above_hull_meV_per_atom": 0, "magnetic_order": "none"}, "notes_on_the_results": {"notes": ["VASP then ran HSE06 on five of the defect's structures and on the perfect cell, with the atoms held. Those are the states that were stable in r²SCAN or might become so, and the hybrid hasn't tested any other charge. The valence-band top is the perfect cell's highest level, moved by r²SCAN's step from its k-point to the true top, and the gap of 4.4 eV is HSE06's by our DFT code. These values leave out spin–orbit coupling, which narrows the ground state's gap by 0.07 eV.", "As the Fermi level rises through the gap, the defect's charge goes from 0 to −1, then −2. (0/−1) lies 0.57 eV above the valence-band top and 3.83 eV below the conduction-band bottom. (−1/−2) lies 1.04 eV above the valence-band top and 3.35 eV below the conduction-band bottom. No positive state was found to be stable in the gap.", "Counting from the valence-band top, the study from r²SCAN's energies, in the same gap, has (0/−1) at 0.99 eV; (−1/−2) at 1.42 eV. Not all of that study's levels are settled.", "At a charge of −2, its 6 nearest O (at first 2.19 Å away) move about 0.2 Å outwards. At a charge of −1, with one unpaired electron and 68% of the atoms' spin on one Pt and one O, its 6 nearest O (at first 2.19 Å away) move about 0.2 Å outwards. At a charge of 0, with two unpaired electrons and 75% of the atoms' spin on two Pt and three O, its 6 nearest O (at first 2.19 Å away) move about 0.2 Å outwards.", "In HSE06 some of the charge is in a band at a charge of +1, so that state is left out.", "At a charge of 0, HSE06 leaves a force of 0.8 eV/Å, net of any in the perfect cell, on an atom, so that state might gain up to some tenths of an eV by relaxing.", "These further numbers aren't settled. A state at a charge of +1 isn't counted, since some of the charge is in a band. If it is counted, then by HSE06's own states, at +1, 0, −1 and −2, (+1/0) lies 0.09 eV above the valence-band top. The energy of so spread a hole depends on the cell. At its one k-point, the perfect crystal's highest filled level lies 0.15 eV below the valence-band top, and the hole gains up to 0.15 eV by exchange with itself.", "The study in r²SCAN has these doubts, which the hybrid hasn't tested. With the Fermi level at the conduction-band bottom, Pt on Zn's site and a distant vacancy of Pt together cost 3.9 eV less, so there this vacancy may turn into such a pair."], "on_the_method": {"known_error": "This sort of defect wasn't checked systematically, but donors' levels deeper than 0.1 eV were 0.3 eV from measured ones on average, and anion vacancies' 0.5 eV."}}, "run_times": {"this_property": ["Our DFT code, r²SCAN single point (22 atoms, 32 k-points): 11 s on 4 vCPUs (Intel Xeon).", "Our DFT code, HSE06 single point with band energies (22 atoms, 3×3×3 k-mesh, bands at 2 k-points): 35 s on 16 vCPUs (AMD EPYC).", "Our DFT code, r²SCAN single point with band energies (22 atoms, 80 k-points, bands at 4 k-points): 19 s on 4 vCPUs (Intel Xeon).", "Our DFT code, r²SCAN DFPT Γ-point phonons, permittivity and Born charges with their ground state (22 atoms, 32 k-points, further k-points of its own for the field's response): 57 s on 16 vCPUs (Intel Xeon).", "pydefect, finite-size charge corrections, 39 runs: 2 to 5 s each on 4 vCPUs, summing to 1.7 min.", "Its runs, timed or not, include those on the perfect crystal, and the semilocal search for the defect's structures."]}}